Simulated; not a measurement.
{"formula": "AgZnF4", "space_group": "P2_1/c", "property": "band gap and magnetic moments under pressure", "method": {"name": "r²SCAN, from cells of slightly less and more volume with the shape and atoms relaxed, at 0 K", "program": "dft", "known_error": "In our tests of r²SCAN on nine mostly stiff crystals without moments, the gap's dE/d ln V was on average 1.0 eV from the measured one and its dE/dP 7 meV per GPa, though a soft crystal's error per GPa can be many times that, and those tests say nothing of a magnet's slopes."}, "notes": ["The remaining notes are on the crystal's structure and ground state.", "r²SCAN can choose the wrong magnetic order, or give one to a crystal that really has none."], "caution": "Some of these results are doubtful; see the notes after them.", "structure": {"cell": {"a": 5.667, "b": 4.917, "c": 5.791, "beta": 106.8}, "sites": [["Ag", "2a", 0, 0, 0], ["Zn", "2d", 0.5, 0, 0.5], ["F", "4e", 0.1707, 0.1686, 0.4062], ["F", "4e", 0.3639, 0.6986, 0.6757]], "relaxed_in": "r²SCAN", "starting_structure": "a calculated one, made by putting other elements into a structure from the Materials Project or the Crystallography Open Database and relaxing it with the learned potential PET-OMat"}, "values": {"gap_slope_with_pressure_meV_per_GPa": -6.8, "gap_slope_with_log_volume_eV": 0.55, "least_direct_gap_slope_with_log_volume_eV": 0.36, "log_moment_slope_with_log_volume": 0.31, "hydrostatic_bulk_modulus_GPa": 81.7}, "ground_state": {"method": "r²SCAN", "program": "dft", "energy_above_hull_meV_per_atom": 29, "band_gap_eV": 0.95, "magnetic_order": "antiferromagnetic"}, "notes_on_the_results": {"notes": ["With 2% less and more volume (steps of 0.02 in ln V), and the shape and atoms relaxed, in the same magnetic order, the pressure changes by +1.70 and −1.57 GPa, which is a bulk modulus of 81.7 GPa. Each 1% of volume changes a by 0.36%, b by 0.13% and c by 0.68%, and the angles too.", "The r²SCAN gap changes by −8 meV when squeezed and by +14 meV when stretched, so dE/d ln V is 0.55 eV and dE/dP is −6.8 meV per GPa. The two sides differ, so that slope is rough.", "The least direct gap changes by −5 meV when squeezed and by +10 meV when stretched, so its dE/d ln V is 0.36 eV and its dE/dP is −4.5 meV per GPa. The two sides differ, so that slope is rough.", "The integral of the spin density's size, which is 0.17 μB per atom, changes by −0.53% when squeezed and by +0.70% when stretched, so d ln m/d ln V is 0.31.", "A slope of under 1 eV in the volume is within the method's error, so even its sign is unsure.", "The remaining notes are on the crystal's structure and ground state.", "Started from a learned potential's guess instead, DFT relaxes the crystal into another form, with space group P2_1/c and 12.16 Å³ per atom, which is 3 meV per atom lower.", "Without a U, the gap in r²SCAN of a compound with moments on an open d shell can be several times too narrow."]}, "run_times": {"this_property": ["r²SCAN relaxation in a fixed cell, 9 runs (24 atoms, 120 k-points, spin-polarised): from 36 s (3 steps) to 66 s (4 steps) on 16 vCPUs (AMD EPYC), summing to 7.3 min.", "r²SCAN single point with band energies, 3 runs (24 atoms, 120 k-points, spin-polarised): from 36 s to 40 s (both of those: bands at 62 k-points) on 16 vCPUs (AMD EPYC), summing to 1.9 min.", "Together these used 2.4 vCPU-hours."]}}